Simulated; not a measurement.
{"formula": "Ni2PdF6", "space_group": "P-31m", "property": "band gap", "method": {"name": "HSE06, without phonons or spin–orbit coupling", "program": "dft", "known_error": "In our tests on 44 magnetic insulators of 3d metals, HSE06 missed the measured gap, mostly an edge of absorption, by 0.7 eV on average, and was usually too wide."}, "notes": ["The least direct gap is taken within one spin.", "Excitations within a partly filled d shell can absorb light far below this gap.", "The remaining notes are on the crystal's structure and ground state.", "r²SCAN+U can choose the wrong magnetic order, or give one to a crystal that really has none."], "structure": {"cell": {"a": 5.176, "c": 4.636}, "sites": [["Ni", "2c", "1/3", "2/3", 0], ["Pd", "1b", 0, 0, 0.5], ["F", "6k", 0.3481, 0, 0.2317]], "relaxed_in": "r²SCAN+U (U = 2.4 eV on Ni)", "starting_structure": "a calculated one from the Alexandria database"}, "values": {"band_gap_eV": 3.75, "gap_type": "between opposite spins", "valence_top_at": "L", "conduction_bottom_at": "L", "least_direct_gap_eV": 4.14, "least_direct_gap_at": "L", "sizes_of_the_largest_moments_within_atomic_spheres_μB": {"Ni": 1.75, "Pd": 1.48}}, "ground_state": {"method": "r²SCAN+U", "program": "dft", "energy_above_hull_meV_per_atom": 14, "band_gap_eV": 2.17, "magnetic_order": "ferrimagnetic"}, "notes_on_the_results": {"notes": ["The valence top is in the minority spin, and the conduction bottom in the other."]}, "run_times": {"this_property": ["HSE06 single point with band energies (9 atoms, 80 k-points, bands at 3 k-points, spin-polarised): 30 s on 16 vCPUs (AMD EPYC)."]}}